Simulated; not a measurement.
{"series": "Responses to fields and strains: GaN with n Sr on cation sites and n Hf on cation sites, in a cell of 48 formula units, stress-free", "what_changes": "the number n", "about": "These values are gathered from the members' own records, and the series may have further members that aren't given here. A pair of members is compared in the methods that have both. The methods disagree on it if two put it in opposite orders, each by more than any stated margin, and it's otherwise too close to tell if one is within that margin. Signs are counted likewise. A percentage is null where the mean size is within the margin. Agreement between methods doesn't show that they're right.", "quantities": [{"quantity": "the wurtzite phase's static permittivity along c", "methods_and_checks": ["DFT, for one domain at 0 K, from structures that the learned potential PET-MAD proposed. Each functional has its own relaxations. Against measurements, the static permittivity of stress-free cells in r²SCAN+rVV10 had errors of +0 to +1% (2 values) in GaN."], "members": [{"member": "n = 0 (Ga48N48)", "r²SCAN+rVV10": 10.54, "r²SCAN": 10.63, "PBEsol": 11.19, "LDA": 10.7, "HSE06": 10.28}, {"member": "n = 2 (Ga44Sr2Hf2N48)", "r²SCAN+rVV10": 11.52, "r²SCAN": 11.6, "PBEsol": 12.22, "LDA": 11.74, "HSE06": 11.23}, {"member": "n = 4 (Ga40Sr4Hf4N48)", "r²SCAN+rVV10": 12.52, "r²SCAN": 12.65, "PBEsol": 13.38, "LDA": 12.88, "HSE06": 12.23}, {"member": "n = 6 (Ga36Sr6Hf6N48)", "r²SCAN+rVV10": 12.87, "r²SCAN": 13.0, "PBEsol": 13.72, "LDA": 13.26, "HSE06": 12.59}, {"member": "n = 8 (Ga32Sr8Hf8N48)", "note": "No value in r²SCAN+rVV10. It had 1 of its 24 columns turn over."}, {"member": "n = 12 (Ga24Sr12Hf12N48)", "r²SCAN+rVV10": 15.63, "r²SCAN": 15.24, "PBEsol": 16.08, "LDA": 16.18, "HSE06": 14.78}], "agreement": {"margin": 0.05, "all methods": {"on_each_member's_sign": {"agree": 5, "disagree": 0}, "on_each_pair's_order": {"agree": 10, "disagree": 0}}, "r²SCAN against r²SCAN+rVV10": {"on_each_member's_sign": {"agree": 5, "disagree": 0}, "on_each_pair's_order": {"agree": 10, "disagree": 0}, "mean_difference": 0.008, "mean_absolute_difference_as_percent_of_the_mean_size": 1.3, "mean_absolute_difference_in_changes_between_members_as_percent_of_their_mean_size": 9.5}, "PBEsol against r²SCAN+rVV10": {"on_each_member's_sign": {"agree": 5, "disagree": 0}, "on_each_pair's_order": {"agree": 10, "disagree": 0}, "mean_difference": 0.702, "mean_absolute_difference_as_percent_of_the_mean_size": 5.6, "mean_absolute_difference_in_changes_between_members_as_percent_of_their_mean_size": 8.8}, "LDA against r²SCAN+rVV10": {"on_each_member's_sign": {"agree": 5, "disagree": 0}, "on_each_pair's_order": {"agree": 10, "disagree": 0}, "mean_difference": 0.336, "mean_absolute_difference_as_percent_of_the_mean_size": 2.7, "mean_absolute_difference_in_changes_between_members_as_percent_of_their_mean_size": 8.2}, "HSE06 against r²SCAN+rVV10": {"on_each_member's_sign": {"agree": 5, "disagree": 0}, "on_each_pair's_order": {"agree": 10, "disagree": 0}, "mean_difference": -0.394, "mean_absolute_difference_as_percent_of_the_mean_size": 3.1, "mean_absolute_difference_in_changes_between_members_as_percent_of_their_mean_size": 10.3}}}, {"quantity": "the wurtzite phase's e33, in C/m²", "methods_and_checks": ["DFT, for one domain at 0 K, from structures that the learned potential PET-MAD proposed. Each functional has its own relaxations. This quantity wasn't checked against measurements in GaN."], "members": [{"member": "n = 0 (Ga48N48)", "r²SCAN+rVV10": 0.79, "r²SCAN": 0.73, "PBEsol": 0.75, "LDA": 0.81, "HSE06": 0.77}, {"member": "n = 2 (Ga44Sr2Hf2N48)", "r²SCAN+rVV10": 0.96, "r²SCAN": 0.9, "PBEsol": 0.93, "LDA": 1.0, "HSE06": 0.95}, {"member": "n = 4 (Ga40Sr4Hf4N48)", "r²SCAN+rVV10": 0.92, "r²SCAN": 0.85, "PBEsol": 0.91, "LDA": 0.97, "HSE06": 0.9}, {"member": "n = 6 (Ga36Sr6Hf6N48)", "r²SCAN+rVV10": 0.94, "r²SCAN": 0.87, "PBEsol": 0.95, "LDA": 1.01, "HSE06": 0.92}, {"member": "n = 8 (Ga32Sr8Hf8N48)", "note": "No value in r²SCAN+rVV10. It had 1 of its 24 columns turn over."}, {"member": "n = 12 (Ga24Sr12Hf12N48)", "r²SCAN+rVV10": 1.71, "r²SCAN": 1.51, "PBEsol": 1.63, "LDA": 1.82, "HSE06": 1.52}], "agreement": {"margin": 0.015, "all methods": {"on_each_member's_sign": {"agree": 5, "disagree": 0}, "on_each_pair's_order": {"agree": 9, "disagree": 1}}, "r²SCAN against r²SCAN+rVV10": {"on_each_member's_sign": {"agree": 5, "disagree": 0}, "on_each_pair's_order": {"agree": 10, "disagree": 0}, "mean_difference": -0.092, "mean_absolute_difference_as_percent_of_the_mean_size": 8.6, "mean_absolute_difference_in_changes_between_members_as_percent_of_their_mean_size": 15.4}, "PBEsol against r²SCAN+rVV10": {"on_each_member's_sign": {"agree": 5, "disagree": 0}, "on_each_pair's_order": {"agree": 9, "disagree": 1}, "mean_difference": -0.03, "mean_absolute_difference_as_percent_of_the_mean_size": 3.2, "mean_absolute_difference_in_changes_between_members_as_percent_of_their_mean_size": 11.2}, "LDA against r²SCAN+rVV10": {"on_each_member's_sign": {"agree": 5, "disagree": 0}, "on_each_pair's_order": {"agree": 9, "disagree": 0, "too_close_to_tell": 1}, "mean_difference": 0.058, "mean_absolute_difference_as_percent_of_the_mean_size": 5.5, "mean_absolute_difference_in_changes_between_members_as_percent_of_their_mean_size": 11.2}, "HSE06 against r²SCAN+rVV10": {"on_each_member's_sign": {"agree": 5, "disagree": 0}, "on_each_pair's_order": {"agree": 10, "disagree": 0}, "mean_difference": -0.052, "mean_absolute_difference_as_percent_of_the_mean_size": 4.9, "mean_absolute_difference_in_changes_between_members_as_percent_of_their_mean_size": 19.1}}}, {"quantity": "the wurtzite phase's d33 with its plane clamped, in pm/V", "methods_and_checks": ["DFT, for one domain at 0 K, from structures that the learned potential PET-MAD proposed. Each functional has its own relaxations. This quantity wasn't checked against measurements in GaN."], "members": [{"member": "n = 0 (Ga48N48)", "r²SCAN+rVV10": 1.96, "r²SCAN": 1.82, "PBEsol": 1.96, "LDA": 1.98, "HSE06": 1.92}, {"member": "n = 2 (Ga44Sr2Hf2N48)", "r²SCAN+rVV10": 2.85, "r²SCAN": 2.67, "PBEsol": 2.91, "LDA": 2.92, "HSE06": 2.8}, {"member": "n = 4 (Ga40Sr4Hf4N48)", "r²SCAN+rVV10": 3.09, "r²SCAN": 2.9, "PBEsol": 3.25, "LDA": 3.25, "HSE06": 3.03}, {"member": "n = 6 (Ga36Sr6Hf6N48)", "r²SCAN+rVV10": 3.65, "r²SCAN": 3.42, "PBEsol": 3.87, "LDA": 3.89, "HSE06": 3.58}, {"member": "n = 8 (Ga32Sr8Hf8N48)", "note": "No value in r²SCAN+rVV10. It had 1 of its 24 columns turn over."}, {"member": "n = 12 (Ga24Sr12Hf12N48)", "note": "Its own record lists a doubt. The wurtzite phase's softest strain has a modulus of 4 GPa in r²SCAN+rVV10, 32 GPa in r²SCAN, 32 GPa in PBEsol, 28 GPa in LDA and 38 GPa in HSE06, so the constants d that involve it are uncertain.", "r²SCAN+rVV10": 12.35, "r²SCAN": 9.39, "PBEsol": 10.55, "LDA": 11.75, "HSE06": 9.24}], "agreement": {"margin": 0.05, "all methods": {"on_each_member's_sign": {"agree": 5, "disagree": 0}, "on_each_pair's_order": {"agree": 10, "disagree": 0}}, "r²SCAN against r²SCAN+rVV10": {"on_each_member's_sign": {"agree": 5, "disagree": 0}, "on_each_pair's_order": {"agree": 10, "disagree": 0}, "mean_difference": -0.74, "mean_absolute_difference_as_percent_of_the_mean_size": 15.5, "mean_absolute_difference_in_changes_between_members_as_percent_of_their_mean_size": 26.4}, "PBEsol against r²SCAN+rVV10": {"on_each_member's_sign": {"agree": 5, "disagree": 0}, "on_each_pair's_order": {"agree": 10, "disagree": 0}, "mean_difference": -0.272, "mean_absolute_difference_as_percent_of_the_mean_size": 9.4, "mean_absolute_difference_in_changes_between_members_as_percent_of_their_mean_size": 19.5}, "LDA against r²SCAN+rVV10": {"on_each_member's_sign": {"agree": 5, "disagree": 0}, "on_each_pair's_order": {"agree": 10, "disagree": 0}, "mean_difference": -0.022, "mean_absolute_difference_as_percent_of_the_mean_size": 4.6, "mean_absolute_difference_in_changes_between_members_as_percent_of_their_mean_size": 8.4}, "HSE06 against r²SCAN+rVV10": {"on_each_member's_sign": {"agree": 5, "disagree": 0}, "on_each_pair's_order": {"agree": 10, "disagree": 0}, "mean_difference": -0.666, "mean_absolute_difference_as_percent_of_the_mean_size": 13.9, "mean_absolute_difference_in_changes_between_members_as_percent_of_their_mean_size": 28.5}}}, {"quantity": "the wurtzite phase's thickness coupling kt², in %", "methods_and_checks": ["DFT, for one domain at 0 K, from structures that the learned potential PET-MAD proposed. Each functional has its own relaxations. This quantity wasn't checked against measurements in GaN."], "members": [{"member": "n = 0 (Ga48N48)", "r²SCAN+rVV10": 1.6, "r²SCAN": 1.4, "PBEsol": 1.5, "LDA": 1.7, "HSE06": 1.6}, {"member": "n = 2 (Ga44Sr2Hf2N48)", "r²SCAN+rVV10": 2.6, "r²SCAN": 2.3, "PBEsol": 2.4, "LDA": 2.7, "HSE06": 2.6}, {"member": "n = 4 (Ga40Sr4Hf4N48)", "r²SCAN+rVV10": 2.5, "r²SCAN": 2.2, "PBEsol": 2.4, "LDA": 2.7, "HSE06": 2.5}, {"member": "n = 6 (Ga36Sr6Hf6N48)", "r²SCAN+rVV10": 2.9, "r²SCAN": 2.5, "PBEsol": 2.9, "LDA": 3.2, "HSE06": 2.9}, {"member": "n = 8 (Ga32Sr8Hf8N48)", "note": "No value in r²SCAN+rVV10. It had 1 of its 24 columns turn over."}, {"member": "n = 12 (Ga24Sr12Hf12N48)", "r²SCAN+rVV10": 13.2, "r²SCAN": 9.5, "PBEsol": 10.8, "LDA": 13.0, "HSE06": 9.7}], "agreement": {"margin": 0.15, "all methods": {"on_each_member's_sign": {"agree": 5, "disagree": 0}, "on_each_pair's_order": {"agree": 9, "disagree": 0, "too_close_to_tell": 1}}, "r²SCAN against r²SCAN+rVV10": {"on_each_member's_sign": {"agree": 5, "disagree": 0}, "on_each_pair's_order": {"agree": 9, "disagree": 0, "too_close_to_tell": 1}, "mean_difference": -0.98, "mean_absolute_difference_as_percent_of_the_mean_size": 21.5, "mean_absolute_difference_in_changes_between_members_as_percent_of_their_mean_size": 30.1}, "PBEsol against r²SCAN+rVV10": {"on_each_member's_sign": {"agree": 5, "disagree": 0}, "on_each_pair's_order": {"agree": 9, "disagree": 0, "too_close_to_tell": 1}, "mean_difference": -0.56, "mean_absolute_difference_as_percent_of_the_mean_size": 12.3, "mean_absolute_difference_in_changes_between_members_as_percent_of_their_mean_size": 20.8}, "LDA against r²SCAN+rVV10": {"on_each_member's_sign": {"agree": 5, "disagree": 0}, "on_each_pair's_order": {"agree": 9, "disagree": 0, "too_close_to_tell": 1}, "mean_difference": 0.1, "mean_absolute_difference_as_percent_of_the_mean_size": 3.9, "mean_absolute_difference_in_changes_between_members_as_percent_of_their_mean_size": 4.7}, "HSE06 against r²SCAN+rVV10": {"on_each_member's_sign": {"agree": 5, "disagree": 0}, "on_each_pair's_order": {"agree": 9, "disagree": 0, "too_close_to_tell": 1}, "mean_difference": -0.7, "mean_absolute_difference_as_percent_of_the_mean_size": 15.4, "mean_absolute_difference_in_changes_between_members_as_percent_of_their_mean_size": 29.7}}}, {"quantity": "the wurtzite phase's C33, in GPa", "methods_and_checks": ["DFT, for one domain at 0 K, from structures that the learned potential PET-MAD proposed. Each functional has its own relaxations. Against measurements, the stiffness of stress-free cells in r²SCAN+rVV10 had errors of −2 to +5% (5 values) in GaN."], "members": [{"member": "n = 0 (Ga48N48)", "r²SCAN+rVV10": 404.0, "r²SCAN": 399.0, "PBEsol": 382.0, "LDA": 409.0, "HSE06": 401.0}, {"member": "n = 2 (Ga44Sr2Hf2N48)", "r²SCAN+rVV10": 339.0, "r²SCAN": 335.0, "PBEsol": 320.0, "LDA": 342.0, "HSE06": 338.0}, {"member": "n = 4 (Ga40Sr4Hf4N48)", "r²SCAN+rVV10": 297.0, "r²SCAN": 294.0, "PBEsol": 280.0, "LDA": 299.0, "HSE06": 296.0}, {"member": "n = 6 (Ga36Sr6Hf6N48)", "r²SCAN+rVV10": 259.0, "r²SCAN": 255.0, "PBEsol": 244.0, "LDA": 261.0, "HSE06": 257.0}, {"member": "n = 8 (Ga32Sr8Hf8N48)", "note": "No value in r²SCAN+rVV10. It had 1 of its 24 columns turn over."}, {"member": "n = 12 (Ga24Sr12Hf12N48)", "r²SCAN+rVV10": 138.0, "r²SCAN": 161.0, "PBEsol": 154.0, "LDA": 155.0, "HSE06": 165.0}], "agreement": {"margin": 1.5, "all methods": {"on_each_member's_sign": {"agree": 5, "disagree": 0}, "on_each_pair's_order": {"agree": 10, "disagree": 0}}, "r²SCAN against r²SCAN+rVV10": {"on_each_member's_sign": {"agree": 5, "disagree": 0}, "on_each_pair's_order": {"agree": 10, "disagree": 0}, "mean_difference": 1.4, "mean_absolute_difference_as_percent_of_the_mean_size": 2.7, "mean_absolute_difference_in_changes_between_members_as_percent_of_their_mean_size": 9.3}, "PBEsol against r²SCAN+rVV10": {"on_each_member's_sign": {"agree": 5, "disagree": 0}, "on_each_pair's_order": {"agree": 10, "disagree": 0}, "mean_difference": -11.4, "mean_absolute_difference_as_percent_of_the_mean_size": 6.2, "mean_absolute_difference_in_changes_between_members_as_percent_of_their_mean_size": 13.1}, "LDA against r²SCAN+rVV10": {"on_each_member's_sign": {"agree": 5, "disagree": 0}, "on_each_pair's_order": {"agree": 10, "disagree": 0}, "mean_difference": 5.8, "mean_absolute_difference_as_percent_of_the_mean_size": 2.0, "mean_absolute_difference_in_changes_between_members_as_percent_of_their_mean_size": 5.4}, "HSE06 against r²SCAN+rVV10": {"on_each_member's_sign": {"agree": 5, "disagree": 0}, "on_each_pair's_order": {"agree": 10, "disagree": 0}, "mean_difference": 4.0, "mean_absolute_difference_as_percent_of_the_mean_size": 2.4, "mean_absolute_difference_in_changes_between_members_as_percent_of_their_mean_size": 10.0}}}]}